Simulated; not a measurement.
{"series": "Knocking F, kicked with any ligands of its own, off a rearranged form of amorphous HfO₂ with F, along the normal, after a modification (added HF)", "what_changes": "the coverage, and with it the site", "about": "These values are gathered from the members' own records, and the series may have further members that aren't given here. A pair of members is compared in the methods that have both. The methods disagree on it if two put it in opposite orders, each by more than any stated margin, and it's otherwise too close to tell if one is within that margin. Signs are counted likewise. A percentage is null where the mean size is within the margin. Agreement between methods doesn't show that they're right.", "quantities": [{"quantity": "the least kick that takes it off, in eV", "methods_and_checks": ["Molecular dynamics in r²SCAN in VASP, on few k-points, with each threshold found to within 3%. Where surfaces are compared, each has one site, chosen for its few bonds to the host, and beside a foreign atom if any is. It needn't be the easiest site. A group's atoms all get the same velocity, and the threshold for a recoil of just one of them could be quite different. A sample was searched again in other functionals. Three thresholds in r²SCAN were checked against electron-beam damage. A threshold's largest part is the energy to free an atom, which was checked by 24 elements' cohesive energies, without zero-point or spin–orbit terms. In r²SCAN those are a mean of 0.36 eV (6%) off, and the differences between elements 0.51 eV (25%), of which 94% have the right sign. The three thresholds meet the marks that were set beforehand, and those differences miss theirs, of 20%. Neither check has a surface of this sort, so it's unchecked."], "members": [{"member": "none: F from atom 96, with 1 bond to Hf", "note": "Its own record lists doubts.", "r²SCAN": 7.83}, {"member": "6 in the cell, or 5.0 per nm²: HF from atom 98, with 1 bond to Hf", "note": "Its own record lists doubts.", "r²SCAN": 1.57}]}, {"quantity": "the frozen removal energy, in eV", "methods_and_checks": ["In VASP, on few k-points. The energy to take the kicked atoms far away with every atom frozen, theirs and the slab's, as single points on the r²SCAN structure. The slab and the free atoms are each neutral, and each the lowest that a few starting spins led to. The other methods start from r²SCAN's electronic states, and only rVV10 has long-range dispersion. Nothing relaxes, so it's more than a desorption energy. It can't be measured."], "members": [{"member": "none: F from atom 96, with 1 bond to Hf", "note": "Its own record lists doubts.", "r²SCAN": 7.32, "r²SCAN+rVV10": 7.35, "PBEsol": 7.63, "RPBE": 7.03, "HSE06": 7.12}, {"member": "6 in the cell, or 5.0 per nm²: HF from atom 98, with 1 bond to Hf", "note": "Its own record lists doubts.", "r²SCAN": 1.83, "r²SCAN+rVV10": 1.97, "PBEsol": 1.77, "RPBE": 1.19, "HSE06": 1.68}], "agreement": {"margin": 0.1, "all methods": {"on_each_member's_sign": {"agree": 2, "disagree": 0}, "on_each_pair's_order": {"agree": 1, "disagree": 0}}, "r²SCAN+rVV10 against r²SCAN": {"on_each_member's_sign": {"agree": 2, "disagree": 0}, "on_each_pair's_order": {"agree": 1, "disagree": 0}, "mean_difference": 0.085, "mean_absolute_difference_as_percent_of_the_mean_size": 1.9, "mean_absolute_difference_in_changes_between_members_as_percent_of_their_mean_size": 2.0}, "PBEsol against r²SCAN": {"on_each_member's_sign": {"agree": 2, "disagree": 0}, "on_each_pair's_order": {"agree": 1, "disagree": 0}, "mean_difference": 0.125, "mean_absolute_difference_as_percent_of_the_mean_size": 4.0, "mean_absolute_difference_in_changes_between_members_as_percent_of_their_mean_size": 6.7}, "RPBE against r²SCAN": {"on_each_member's_sign": {"agree": 2, "disagree": 0}, "on_each_pair's_order": {"agree": 1, "disagree": 0}, "mean_difference": -0.465, "mean_absolute_difference_as_percent_of_the_mean_size": 10.2, "mean_absolute_difference_in_changes_between_members_as_percent_of_their_mean_size": 6.4}, "HSE06 against r²SCAN": {"on_each_member's_sign": {"agree": 2, "disagree": 0}, "on_each_pair's_order": {"agree": 1, "disagree": 0}, "mean_difference": -0.175, "mean_absolute_difference_as_percent_of_the_mean_size": 3.8, "mean_absolute_difference_in_changes_between_members_as_percent_of_their_mean_size": 0.9}}}]}